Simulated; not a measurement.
{"formula": "CrPd2Pt9", "space_group": "P4/mmm", "property": "altermagnetism and spin splitting", "method": {"name": "r²SCAN", "program": "dft", "known_error": "Its classing of a given order agreed with a second analysis for all 137 antiferromagnets in our tests, so it is as sure as the calculated order and structure."}, "notes": ["In the calculated order, spins are opposed in all of the Cr–Cr pairs at 3.91 Å and in none at 5.53 Å. The real crystal's pattern can be another.", "The values leave out spin–orbit coupling.", "The remaining notes are on the crystal's structure and ground state.", "r²SCAN puts the magnetic metals Cr, Fe and Co too low in energy beside many of their compounds, so one that has been made can seem unstable, most of all where that element is among its competing phases.", "r²SCAN can give a metal moments that are too large, or that the real one lacks, and can choose the wrong order."], "caution": "The crystal's structure or ground state is in some doubt; see the notes after the results.", "values": {"is_altermagnet": false, "largest_spin_moment_within_a_sphere_μB": 3.04}, "structure": {"cell": {"a": 3.91, "c": 11.804}, "sites": [["Cr", "1a", 0, 0, 0], ["Pd", "2g", 0, 0, 0.332], ["Pt", "1c", 0.5, 0.5, 0], ["Pt", "2e", 0, 0.5, 0.5], ["Pt", "2h", 0.5, 0.5, 0.3308], ["Pt", "4i", 0, 0.5, 0.1616]], "relaxed_in": "r²SCAN", "starting_structure": "a calculated one from the Alexandria database"}, "ground_state": {"method": "r²SCAN", "program": "dft", "energy_above_hull_meV_per_atom": 1, "magnetic_order": "antiferromagnetic", "kind_of_order_is_decided_in_this_method": false}, "notes_on_the_results": {"notes": ["It isn't an altermagnet, since a translation takes one spin's atoms to the other's, which makes the two spins' bands the same at every k-point. None of the orders that were searched is one.", "The remaining notes are on the crystal's structure and ground state.", "The magnetic order is undecided, since the lowest states are too close to rank with confidence."]}}